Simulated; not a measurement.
{"formula": "NaAu(CN3S2)2·3H2O", "space_group": "P-1", "property": "band gap under pressure", "method": {"name": "r²SCAN+rVV10, from cells of slightly less and more volume with the shape and atoms relaxed, at 0 K", "program": "dft", "known_error": "In our tests of r²SCAN on nine mostly stiff crystals without moments, the gap's dE/d ln V was on average 1.0 eV from the measured one and its dE/dP 7 meV per GPa, though a soft crystal's error per GPa can be many times that."}, "notes": ["Its molecules, chains or layers are only weakly bound to one another, so the modulus, and any slope per GPa, is rough.", "The slopes leave out spin–orbit coupling, which can change them.", "The remaining notes are on the crystal's structure and ground state.", "In our tests on compounds of Rh, Ir, Pd, Pt or Au with oxygen or a halogen, the gap in r²SCAN+rVV10 was typically 30 to 50% narrower than HSE06's, which may itself be too wide."], "caution": "Some of these results are doubtful; see the notes after them.", "values": {"gap_slope_with_pressure_meV_per_GPa": -118, "gap_slope_with_log_volume_eV": 2.03, "least_direct_gap_slope_with_log_volume_eV": null, "hydrostatic_bulk_modulus_GPa": 17.3}, "structure": {"cell": {"a": 3.647, "b": 12.289, "c": 13.911, "alpha": 101.39, "beta": 92.59, "gamma": 98.99}, "sites": [["Na", "2i", 0.2148, 0.2835, 0.3777], ["Au", "2i", 0.184, 0.3887, 0.9683], ["C", "2i", 0.0442, 0.7319, 0.2565], ["C", "2i", 0.2518, 0.2395, 0.1262], ["O", "2i", 0.2186, 0.5914, 0.6453], ["O", "2i", 0.338, 0.3796, 0.5461], ["O", "2i", 0.3411, 0.8377, 0.5923], ["N", "2i", 0.1168, 0.7541, 0.3546], ["N", "2i", 0.2641, 0.1956, 0.2065], ["N", "2i", 0.3124, 0.8568, 0.3885], ["N", "2i", 0.3548, 0.0927, 0.1863], ["N", "2i", 0.3989, 0.9169, 0.3253], ["N", "2i", 0.4113, 0.0535, 0.0972], ["H", "2i", 0.1802, 0.328, 0.5798], ["H", "2i", 0.2554, 0.5183, 0.6075], ["H", "2i", 0.2126, 0.5811, 0.7125], ["H", "2i", 0.353, 0.8598, 0.5289], ["H", "2i", 0.4093, 0.9087, 0.6396], ["H", "2i", 0.4118, 0.6221, 0.429], ["S", "2i", 0.1504, 0.3713, 0.1296], ["S", "2i", 0.2131, 0.3923, 0.804], ["S", "2i", 0.2303, 0.846, 0.2108], ["S", "2i", 0.3523, 0.1475, 0.026]], "relaxed_in": "r²SCAN+rVV10", "starting_structure": "a measured one from the Crystallography Open Database"}, "ground_state": {"method": "r²SCAN+rVV10", "program": "dft", "energy_above_hull_meV_per_atom": 243, "band_gap_eV": 2.1, "band_gap_with_spin_orbit_eV": 2.06, "magnetic_order": "none"}, "notes_on_the_results": {"notes": ["With 2% less and more volume (steps of 0.02 in ln V), and the shape and atoms relaxed, the pressure changes by +0.36 and −0.33 GPa, which is a bulk modulus of 17.3 GPa. Each 1% of volume changes a by 0.59%, b by 0.29% and c by 0.15%, and the angles too.", "The r²SCAN+rVV10 gap changes by −41 meV when squeezed and by +41 meV when stretched, so dE/d ln V is 2.03 eV and dE/dP is −117.7 meV per GPa.", "The least direct gap changes by −45 meV when squeezed and by +35 meV when stretched. Those make no single slope. The squeezed side alone gives a dE/d ln V of 2.23 eV and the stretched side 1.77, and neither counts as a result."]}, "run_times": {"this_property": ["r²SCAN+rVV10 relaxation in a fixed cell, 11 runs (46 atoms, 80 k-points): from 35 s (1 step) to 2.3 min (10 steps) on 16 vCPUs (AMD EPYC), summing to 18 min.", "r²SCAN+rVV10 single point with band energies, 3 runs (46 atoms, 20 k-points, bands at 34 k-points): 18 to 24 s each on 16 vCPUs (AMD EPYC), summing to 60 s.", "Together these used 5.0 vCPU-hours."]}}